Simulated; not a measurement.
{"formula": "Lu2TiO5", "space_group": "Cmcm", "property": "infrared spectrum", "method": {"name": "r²SCAN, from the harmonic vibrations at Γ and the Born charges", "program": "dft", "known_error": "In our tests of r²SCAN on 200 measured infrared and Raman lines of 41 crystals, half of the frequencies were within 1.6% and nine in ten within 7%, soft ones worst, but no intensity was compared with a measurement."}, "notes": ["By symmetry, the optical modes are 8Ag + 5B1g + 3B2g + 8B3g, seen in Raman spectra alone; 7B1u + 7B2u + 4B3u, seen in infrared spectra alone; and 3Au, seen in neither.", "Only a few kinds of bond are examined in naming a mode's motion, so it may also stretch others.", "The lines are at their harmonic, transverse frequencies, and a negative one is imaginary. Stability away from Γ wasn't calculated. Intensities are areas, averaged over directions and for a mole of the formula as it's written. A relative one has the largest as 100, and is null where symmetry forbids the line. Brackets give the direction of the field that is absorbed. Only the main shares of the kinetic energy are given.", "The remaining notes are on the crystal's structure and ground state.", "In a wide-gap oxide of Ti, V, Nb, Ta, Mo or W, the gap in r²SCAN is typically 0 to 15% below the measured edge of absorption, by our tests."], "caution": "The crystal's structure or ground state is in some doubt; see the notes after the results.", "structure": {"cell": {"a": 4.001, "b": 10.754, "c": 10.31}, "sites": [["Lu", "8f", 0, 0.1428, 0.0691], ["Ti", "4c", 0, 0.8278, 0.25], ["O", "4c", 0, 0.2734, 0.25], ["O", "8f", 0, 0.0501, 0.6226], ["O", "8f", 0, 0.292, 0.5904]], "relaxed_in": "r²SCAN", "starting_structure": "a calculated one from the Materials Project"}, "values": {"infrared_active_lines": 18, "strongest_line_cm-1": null, "as_calculated_for_the_unstable_structure": {"strongest_line_cm-1": 429, "its_intensity_km_per_mol": 1691, "total_intensity_km_per_mol": 8922, "highest_polar_longitudinal_frequency_cm-1": 813, "lines": [{"frequency_cm-1": -104, "symmetry": "B3u (∥ a)", "relative_intensity": 55, "raman_active": false, "kinetic_energy": "Ti 82%", "motion": "stretches Ti–O"}, {"frequency_cm-1": -102, "symmetry": "B1g", "relative_intensity": null, "raman_active": true, "kinetic_energy": "Ti 90%", "motion": "stretches Ti–O"}, {"frequency_cm-1": 80, "symmetry": "B1u (∥ c)", "relative_intensity": 0, "raman_active": false, "kinetic_energy": "Lu 88%"}, {"frequency_cm-1": 86, "symmetry": "Au", "relative_intensity": null, "raman_active": false, "kinetic_energy": "Lu 93%"}, {"frequency_cm-1": 109, "symmetry": "B1g", "relative_intensity": null, "raman_active": true, "kinetic_energy": "Lu 89%"}, {"frequency_cm-1": 109, "symmetry": "B3g", "relative_intensity": null, "raman_active": true, "kinetic_energy": "Lu 96%"}, {"frequency_cm-1": 113, "symmetry": "B2g", "relative_intensity": null, "raman_active": true, "kinetic_energy": "Lu 51%, O 49%"}, {"frequency_cm-1": 119, "symmetry": "Ag", "relative_intensity": null, "raman_active": true, "kinetic_energy": "Lu 67%, Ti 23%"}, {"frequency_cm-1": 137, "symmetry": "B2u (∥ b)", "relative_intensity": 0, "raman_active": false, "kinetic_energy": "Lu 90%"}, {"frequency_cm-1": 141, "symmetry": "B2g", "relative_intensity": null, "raman_active": true, "kinetic_energy": "O 54%, Lu 46%"}, {"frequency_cm-1": 145, "symmetry": "Ag", "relative_intensity": null, "raman_active": true, "kinetic_energy": "Lu 98%"}, {"frequency_cm-1": 178, "symmetry": "B3g", "relative_intensity": null, "raman_active": true, "kinetic_energy": "Lu 96%"}, {"frequency_cm-1": 182, "symmetry": "Au", "relative_intensity": null, "raman_active": false, "kinetic_energy": "O 98%"}, {"frequency_cm-1": 194, "symmetry": "B1g", "relative_intensity": null, "raman_active": true, "kinetic_energy": "O 95%"}, {"frequency_cm-1": 228, "symmetry": "B3u (∥ a)", "relative_intensity": 29, "raman_active": false, "kinetic_energy": "O 91%"}, {"frequency_cm-1": 232, "symmetry": "B1u (∥ c)", "relative_intensity": 74, "raman_active": false, "kinetic_energy": "O 80%, Lu 18%"}, {"frequency_cm-1": 244, "symmetry": "B2u (∥ b)", "relative_intensity": 5, "raman_active": false, "kinetic_energy": "Ti 44%, O 36%, Lu 20%"}, {"frequency_cm-1": 268, "symmetry": "B3g", "relative_intensity": null, "raman_active": true, "kinetic_energy": "Ti 57%, O 41%"}, {"frequency_cm-1": 270, "symmetry": "Ag", "relative_intensity": null, "raman_active": true, "kinetic_energy": "O 49%, Lu 28%, Ti 24%"}, {"frequency_cm-1": 270, "symmetry": "B1u (∥ c)", "relative_intensity": 1, "raman_active": false, "kinetic_energy": "O 64%, Ti 22%"}, {"frequency_cm-1": 313, "symmetry": "B2u (∥ b)", "relative_intensity": 6, "raman_active": false, "kinetic_energy": "O 91%"}, {"frequency_cm-1": 331, "symmetry": "B3u (∥ a)", "relative_intensity": 63, "raman_active": false, "kinetic_energy": "O 85%", "motion": "stretches Ti–O"}, {"frequency_cm-1": 339, "symmetry": "B1g", "relative_intensity": null, "raman_active": true, "kinetic_energy": "O 88%", "motion": "stretches Ti–O"}, {"frequency_cm-1": 352, "symmetry": "B3g", "relative_intensity": null, "raman_active": true, "kinetic_energy": "O 95%"}, {"frequency_cm-1": 357, "symmetry": "Ag", "relative_intensity": null, "raman_active": true, "kinetic_energy": "O 81%"}, {"frequency_cm-1": 362, "symmetry": "B1u (∥ c)", "relative_intensity": 70, "raman_active": false, "kinetic_energy": "Ti 49%, O 45%", "motion": "stretches Ti–O"}, {"frequency_cm-1": 396, "symmetry": "Ag", "relative_intensity": null, "raman_active": true, "kinetic_energy": "O 81%, Ti 18%", "motion": "stretches Ti–O"}, {"frequency_cm-1": 399, "symmetry": "B3g", "relative_intensity": null, "raman_active": true, "kinetic_energy": "O 98%"}, {"frequency_cm-1": 409, "symmetry": "B2u (∥ b)", "relative_intensity": 4, "raman_active": false, "kinetic_energy": "O 92%"}, {"frequency_cm-1": 429, "symmetry": "B2u (∥ b)", "relative_intensity": 100, "raman_active": false, "kinetic_energy": "O 62%, Ti 34%", "motion": "stretches Ti–O"}, {"frequency_cm-1": 431, "symmetry": "Ag", "relative_intensity": null, "raman_active": true, "kinetic_energy": "O 84%, Ti 16%"}, {"frequency_cm-1": 434, "symmetry": "B1u (∥ c)", "relative_intensity": 5, "raman_active": false, "kinetic_energy": "O 99%"}, {"frequency_cm-1": 440, "symmetry": "B3g", "relative_intensity": null, "raman_active": true, "kinetic_energy": "O 94%", "motion": "stretches Ti–O"}, {"frequency_cm-1": 489, "symmetry": "B1u (∥ c)", "relative_intensity": 16, "raman_active": false, "kinetic_energy": "O 87%"}, {"frequency_cm-1": 509, "symmetry": "B3g", "relative_intensity": null, "raman_active": true, "kinetic_energy": "O 88%"}, {"frequency_cm-1": 516, "symmetry": "Ag", "relative_intensity": null, "raman_active": true, "kinetic_energy": "O 99%"}, {"frequency_cm-1": 548, "symmetry": "Au", "relative_intensity": null, "raman_active": false, "kinetic_energy": "O 95%"}, {"frequency_cm-1": 567, "symmetry": "B2u (∥ b)", "relative_intensity": 0, "raman_active": false, "kinetic_energy": "O 97%"}, {"frequency_cm-1": 580, "symmetry": "B3u (∥ a)", "relative_intensity": 26, "raman_active": false, "kinetic_energy": "O 97%"}, {"frequency_cm-1": 589, "symmetry": "B2g", "relative_intensity": null, "raman_active": true, "kinetic_energy": "O 97%"}, {"frequency_cm-1": 598, "symmetry": "B1u (∥ c)", "relative_intensity": 33, "raman_active": false, "kinetic_energy": "O 96%", "motion": "stretches Ti–O"}, {"frequency_cm-1": 612, "symmetry": "B1g", "relative_intensity": null, "raman_active": true, "kinetic_energy": "O 98%"}, {"frequency_cm-1": 723, "symmetry": "B2u (∥ b)", "relative_intensity": 40, "raman_active": false, "kinetic_energy": "O 95%", "motion": "stretches Ti–O"}, {"frequency_cm-1": 749, "symmetry": "Ag", "relative_intensity": null, "raman_active": true, "kinetic_energy": "O 95%", "motion": "stretches Ti–O"}, {"frequency_cm-1": 758, "symmetry": "B3g", "relative_intensity": null, "raman_active": true, "kinetic_energy": "O 79%, Ti 20%", "motion": "stretches Ti–O"}]}}, "ground_state": {"method": "r²SCAN", "program": "dft", "energy_above_hull_meV_per_atom": 64, "magnetic_order": "none"}, "notes_on_the_results": {"notes": ["No line or strength counts as a value, since the structure is unstable.", "The Born charges, as means over directions and each element's atoms, are 3.63 for Lu, 5.24 for Ti and −2.50 for O. A line's dipole needn't follow from the mean Born charges, since their principal values run from −4.35 to −0.92 for O.", "An imaginary frequency means that in r²SCAN the crystal would distort along that vibration. Moving the atoms along the vibration at 104i cm⁻¹ would lower the space group to Ama2.", "The remaining notes are on the crystal's structure and ground state.", "The crystal lies 64 meV per atom above another structure of this formula, one from the Materials Project in space group Pnma."]}, "run_times": {"this_property": ["r²SCAN DFPT Γ-point phonons, permittivity and Born charges with their ground state (16 atoms, 48 k-points, further k-points of its own for the field's response): 2.1 min on 4 vCPUs (Intel Xeon 6975P-C)."]}}